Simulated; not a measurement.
{"formula": "SrMnO3", "space_group": "Pm-3m", "property": "surface energy and band edges", "of": {"face": "(1 0 0)", "terminations": ["MnO2, with SrO at 1.90 Å beneath it as cut", "SrO, with MnO2 at 1.90 Å beneath it as cut"]}, "method": {"name": "r²SCAN+U (U = 1.7 eV on Mn) on a slab, with HSE06 for the band edges that are marked so", "program": "dft"}, "notes": ["The cut breaks 27.7 Sr–O (2.69 Å) and 6.9 Mn–O (1.90 Å) bonds per nm², for the two new faces together.", "The slab's two sides differ, so its energy and stress are their means, and any pair of numbers is in the order of the terminations.", "With a U, the d or f electrons at a face may have several states, and no other was sought.", "The slab is bare and stoichiometric. A learned potential (PET-OMat) chose its cut and starting positions, from which r²SCAN+U relaxed it, with its middle held.", "The remaining notes are on the crystal's structure and ground state.", "In our tests on oxides, the gap in r²SCAN with a U missed measured ones by 0.5 eV on average, and was about as often too wide as too narrow.", "r²SCAN+U can choose the wrong magnetic order, or give one to a crystal that really has none."], "caution": "Some of these results are doubtful; see the notes after them.", "values": {"mean_surface_energy_J_per_m2": null, "ionisation_energy_eV": null, "electron_affinity_eV": null}, "structure": {"cell": {"a": 3.798}, "sites": [["Sr", "1a", 0, 0, 0], ["Mn", "1b", 0.5, 0.5, 0.5], ["O", "3c", 0, 0.5, 0.5]], "relaxed_in": "r²SCAN+U (U = 1.7 eV on Mn)", "starting_structure": "a calculated one from the Materials Project", "slab": {"atoms": 50, "thickness_A": 19.0, "surface_cell": {"a": 5.37, "b": 5.37, "gamma": 90.0}}}, "ground_state": {"method": "r²SCAN+U", "program": "dft", "energy_above_hull_meV_per_atom": 40, "magnetic_order": "antiferromagnetic"}, "notes_on_the_results": {"notes": ["The slab, or the cell that it's set against, may not have kept the crystal's state of spins and orbitals, since the slab has under a quarter of that cell's gap. So its figures are unreliable, and none is given as a value.", "The remaining notes are on the crystal's structure and ground state.", "The crystal lies 40 meV per atom above another structure of this formula, one from the Materials Project in space group C222_1."], "on_the_method": {"known_error": "None applies, since it gives no value."}}, "run_times": {"this_property": ["The learned potential PET-OMat, first guess at the structure, which DFT may not use (10 atoms): 8 s on 4 vCPUs (Intel Xeon).", "The learned potential PET-OMat, screening and relaxations of candidate slabs, 3 runs (at most 96 atoms): from 29 s (1 face) to 3.1 min (7 faces) on 16 vCPUs (AMD EPYC), summing to 4.4 min.", "r²SCAN+U single point, 12 runs (spin-polarised): from 16 s (30 atoms, 36 k-points, cell with vacuum) to 5.5 min (110 atoms, 18 k-points, cell with vacuum) on 16 vCPUs, summing to 20 min.", "r²SCAN+U single point, 3 runs (spin-polarised): from 31 s (10 atoms, 324 k-points) to 58 s (30 atoms, 16 k-points, cell with vacuum) on 4 vCPUs (Intel Xeon), summing to 2.2 min.", "r²SCAN+U relaxation in a fixed cell, 7 runs (spin-polarised, cell with vacuum): from 30 s (30 atoms, 25 k-points, 6 steps) to 9.3 min (110 atoms, 10 k-points, 10 steps) on 16 vCPUs, summing to 18 min.", "HSE06 single point (10 atoms, 4×4×4 k-mesh, spin-polarised): 10 s on 16 vCPUs (AMD EPYC).", "r²SCAN+U single point with band energies, 2 runs (10 atoms, bands at 1 k-point, spin-polarised): 11 s (4×4×4 k-mesh) and 14 s (6×6×6 k-mesh) on 4 vCPUs (Intel Xeon).", "r²SCAN+U single point with band energies, 2 runs (bands at 22 k-points, spin-polarised, cell with vacuum): 3.2 min (60 atoms, 24 k-points) and 7.6 min (110 atoms, 18 k-points) on 16 vCPUs (Intel Xeon).", "HSE06 single point, 3 runs (spin-polarised, cell with vacuum): from 4.5 min (30 atoms, 16 k-points) to 13 min (70 atoms, 6 k-points) on 16 vCPUs (Intel Xeon), summing to 22 min.", "Together these used 20 vCPU-hours.", "These runs were for 3 cuts of its faces together."]}}